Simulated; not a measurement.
{"formula": "NiPt3Cu12", "space_group": "P4/mmm", "property": "Bader charges", "method": {"name": "r²SCAN, with Bader's analysis of the density", "program": "our DFT code", "known_error": "In our tests on over 100 crystals, our DFT code's and VASP's mean charges of an element differed by 0.01 e in the median, and by about 0.3 e at most, in perchlorates, where our DFT code's match a calculation with all the electrons."}, "notes": ["Sites are numbered by element in the order of the structure's list, and are given only where an element's atoms differ by 0.05 e or more.", "A Bader charge is not an oxidation state: in a salt it's usually smaller, and in an alloy it also counts how the atoms share the space.", "Our own script averages the atoms' charges, and gives any maximum of the density on a bond between two like atoms of a non-metal or metalloid to those atoms.", "Electrons between the atoms, as in an electride, count as an atom's unless the density has a maximum there.", "The values leave out spin–orbit coupling."], "values": {"mean_charges_e": {"Ni": -0.06, "Pt": -0.69, "Cu": 0.18}, "charges_of_unlike_sites_e": {"Cu1": 0.02, "Cu2": 0.23, "Cu3": 0.24, "Cu4": 0.12, "Cu5": 0.23}, "mean_basin_volumes_Å3": {"Ni": 11.6, "Pt": 17.6, "Cu": 10.9}}, "structure": {"cell": {"a": 3.666, "c": 14.487}, "sites": [["Ni", "1a", 0, 0, 0], ["Pt", "1b", 0, 0, 0.5], ["Pt", "2g", 0, 0, 0.2442], ["Cu", "1c", 0.5, 0.5, 0], ["Cu", "1d", 0.5, 0.5, 0.5], ["Cu", "2h", 0.5, 0.5, 0.2438], ["Cu", "4i", 0, 0.5, 0.1164], ["Cu", "4i", 0, 0.5, 0.3721]], "relaxed_in": "r²SCAN", "starting_structure": "a calculated one from the Alexandria database"}, "ground_state": {"method": "r²SCAN", "program": "our DFT code", "energy_above_hull_meV_per_atom": 16, "magnetic_order": "none"}, "run_times": {"this_property": ["Our DFT code, r²SCAN single point with Bader charges (16 atoms, 1,176 k-points): 61 s on 16 vCPUs (Intel Xeon)."]}}